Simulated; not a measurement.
{"formula": "Sc6Se5S", "space_group": "C2/m", "property": "electric field gradients and quadrupole couplings", "method": {"name": "r²SCAN", "program": "dft", "known_error": "In our tests on 74 crystals, 83 quadrupole couplings of various elements lay typically 10% from the measured ones, and within 25% four times in five, though small ones can be far off."}, "notes": ["The gradients are for atoms at rest. Vzz is the tensor's principal value of largest size. A coupling is the size of eQVzz/h, for the isotope's tabulated quadrupole moment Q (Stone, IAEA, INDC(NDS)-0833, 2021). A site's number counts its element's sites in the structure's order."], "caution": "Some of these results are doubtful; see the notes after them.", "structure": {"cell": {"a": 6.66, "b": 11.541, "c": 6.645, "beta": 109.28}, "sites": [["Sc", "4i", 0.2768, 0, 0.7315], ["Sc", "8j", 0.2259, 0.3499, 0.729], ["Se", "2a", 0, 0, 0], ["Se", "4g", 0, 0.3277, 0], ["Se", "4h", 0, 0.166, 0.5], ["S", "2d", 0, 0.5, 0.5]], "relaxed_in": "r²SCAN", "starting_structure": "a calculated one from the Alexandria database"}, "values": {"sites": {"Sc1": {"Vzz_1e21_V_per_m2": -1.3, "asymmetry": 0.18, "Vzz_axis": "towards a neighbouring S", "isotope": "45Sc", "quadrupole_coupling_size_MHz": 6.94, "highest_NQR_line_MHz": 1.48}, "Sc2": {"Vzz_1e21_V_per_m2": -1.15, "asymmetry": 0.27, "Vzz_axis": "towards a neighbouring S", "isotope": "45Sc", "quadrupole_coupling_size_MHz": 6.09, "highest_NQR_line_MHz": 1.3}, "Se1": {"Vzz_1e21_V_per_m2": -3.96, "asymmetry": 0.96}, "Se2": {"Vzz_1e21_V_per_m2": -2.95, "asymmetry": 0.23}, "Se3": {"Vzz_1e21_V_per_m2": -1.99, "asymmetry": 0.14}, "S": {"Vzz_1e21_V_per_m2": 0.12, "asymmetry": 0.33, "isotope": "33S", "quadrupole_coupling_size_MHz": 0.204, "highest_NQR_line_MHz": 0.104}}}, "ground_state": {"method": "r²SCAN", "program": "dft", "energy_above_hull_meV_per_atom": 14, "magnetic_order": "none"}, "notes_on_the_results": {"notes": ["At Se1, Se2, Se3 and S, a coarser mesh of k-points may change the gradient by up to a quarter, or by 0.04 × 10²¹ V/m² where it is small.", "Where the asymmetry is near 1, Vzz's sign and axis say little."]}, "run_times": {"this_property": ["r²SCAN single point with electric field gradients, 2 runs (12 atoms): 13 s (420 k-points) and 26 s (900 k-points) on 16 vCPUs (AMD EPYC)."]}}